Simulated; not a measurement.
{"formula": "MgS", "space_group": "Fm-3m", "property": "the elastic constants, and the bulk, shear and Young's moduli, in HSE06", "method": {"name": "small strains in HSE06, starting from the crystal as relaxed in HSE06", "program": "dft", "run_in": "HSE06", "as_run": ["The DFT code strained the relaxed crystal in HSE06. Its stresses are corrected for a coarse k-mesh by runs of r²SCAN."], "in_general": "The crystal is relaxed in HSE06, with D3 dispersion if its ground state is in HSE06+D3 or has layers, chains or molecules, and strained slightly along each independent direction, in its magnetic order. Each cell's atoms are relaxed on a coarse k-mesh, and r²SCAN's change of stress on a fine one corrects for that, except in magnetic, correlated or nearly gapless insulators. The moduli are Hill's means at 0 K. The DFT code relaxes the crystal and each strained cell's atoms, and gives the stresses. Our own scripts combine them and fit the constants."}, "notes": ["The DFT code strained the relaxed crystal in HSE06. Its stresses are corrected for a coarse k-mesh by runs of r²SCAN."], "structure": {"cell": {"a": 5.197}, "sites": [["Mg", "4a", 0, 0, 0], ["S", "4b", 0.5, 0.5, 0.5]], "relaxed_in": "HSE06", "starting_structure": "a measured one from the Crystallography Open Database"}, "values": {"bulk_modulus_in_HSE06_in_GPa": 80, "shear_modulus_in_HSE06_in_GPa": 56, "Young's_modulus_in_HSE06_in_GPa": 136}, "notes_on_the_results": {"notes": ["Elastic constants in GPa (atoms relaxed under strains of about 1%): C₁₁ = 150, C₁₂ = 44.4, C₄₄ = 58.2.", "A polycrystal, by Hill's mean: bulk modulus 79.6 GPa, shear modulus 56.0 GPa, Young's modulus 136 GPa, Poisson's ratio 0.22.", "Held at the hybrid's lattice and not its own, and with its atoms relaxed, r²SCAN gives a bulk modulus of 81.1 GPa and a shear modulus of 58.2 GPa."]}, "run_times": {"this_calculation": ["r²SCAN relaxation in a fixed cell for the elastic constants, 3 runs (2 atoms, 8×8×8 k-mesh, 1 step): 2 to 3 s each on 4 vCPUs (AMD EPYC), summing to 7 s.", "HSE06 relaxation in a fixed cell for the elastic constants, 2 runs (2 atoms, 5×5×5 k-mesh, 1 step): 4 s each on 16 vCPUs.", "r²SCAN single point for the elastic constants, 4 runs (2 atoms): from 1 s (5×5×5 k-mesh) to 2 s (8×8×8 k-mesh) on 4 vCPUs (AMD EPYC), summing to 5 s.", "Together these used 2.9 vCPU-minutes."]}}